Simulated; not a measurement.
{"formula": "Na3VSe4", "space_group": "P-43m", "property": "Bader charges", "method": {"name": "r²SCAN+rVV10, with Bader's analysis of the density", "program": "our DFT code", "known_error": "In our tests on over 100 crystals, our DFT code's and VASP's mean charges of an element differed by 0.01 e in the median, and by about 0.3 e at most, in perchlorates, where our DFT code's match a calculation with all the electrons."}, "notes": ["A Bader charge is not an oxidation state: in a salt it's usually smaller, and in an alloy it also counts how the atoms share the space.", "Our own script averages the atoms' charges, and gives any maximum of the density on a bond between two like atoms of a non-metal or metalloid to those atoms.", "The remaining notes are on the crystal's structure and ground state.", "The gap in r²SCAN+rVV10 is typically 20 to 30% too narrow, by our tests."], "structure": {"cell": {"a": 6.999}, "sites": [["Na", "3c", 0, 0.5, 0.5], ["V", "1b", 0.5, 0.5, 0.5], ["Se", "4e", 0.3112, 0.3112, 0.3112]], "relaxed_in": "r²SCAN+rVV10", "starting_structure": "a calculated one from the Open Quantum Materials Database"}, "values": {"mean_charges_e": {"Na": 0.86, "V": 1.46, "Se": -1.01}, "mean_basin_volumes_Å3": {"Na": 11.1, "V": 10.9, "Se": 47.1}}, "ground_state": {"method": "r²SCAN+rVV10", "program": "our DFT code", "energy_above_hull_meV_per_atom": 101, "magnetic_order": "none"}, "notes_on_the_results": {"notes": ["The basins leave out 32% of the cell, where the density is under 0.001 electrons per bohr³.", "The remaining notes are on the crystal's structure and ground state.", "The crystal lies 101 meV per atom above another structure of this formula, one from our own calculations in space group P-42_1c."]}, "run_times": {"this_property": ["Our DFT code, r²SCAN+rVV10 single point with Bader charges (8 atoms, 108 k-points): 21 s on 4 vCPUs (Intel Xeon)."]}}